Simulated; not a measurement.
{"formula": "CoNSe", "space_group": "C2/m", "property": "a calculation that gave no result", "of": {"calculation": "a search for hops in a learned potential", "settings": {"ion": "N", "by": "interstitial"}}, "method": {"name": "a search for hops in a learned potential, for the crystal as relaxed in r²SCAN+rVV10", "program": "UPET 0.3.1, and the DFT code"}, "notes": ["The remaining notes are on the crystal's structure and ground state.", "r²SCAN+rVV10 can give a metal moments that are too large, or that the real one lacks, and can choose the wrong order.", "r²SCAN puts the magnetic metals Cr, Fe and Co too low in energy beside many of their compounds, so this crystal's energy above the hull may be too high."], "caution": "The crystal's structure or ground state is in some doubt; see the notes after the results.", "structure": {"cell": {"a": 5.39, "b": 5.195, "c": 8.687, "beta": 104.33}, "sites": [["Co", "4g", 0, 0.257, 0], ["N", "4i", 0.0994, 0, 0.5353], ["Se", "4i", 0.3053, 0, 0.1705]], "relaxed_in": "r²SCAN+rVV10", "starting_structure": "a calculated one from the Alexandria database"}, "ground_state": {"method": "r²SCAN+rVV10", "program": "dft", "energy_above_hull_meV_per_atom": 97, "magnetic_order": "antiferromagnetic"}, "notes_on_the_results": {"notes": ["No barrier is given for interstitial N, since the search in the learned potential failed to reach the saddle of a hop that may decide the barrier. So DFT had no sound path to calculate. The search ran in the learned potential PET-OMat, in a supercell of 48 atoms that repeats every 9.0 Å, with the crystal's lattice held. The interstitial and its saddles were then relaxed again in a cell of 288 atoms (19.4 Å), whose energies are given. In PET-OMat the perfect supercell is slightly unstable: relaxed from small random shifts, its atoms end up to 0.47 Å from their sites, and its energy falls by 0.7 meV per atom, or 0.03 eV in all. The hops are those of the distorted supercell, with one of each kind standing for the rest. The interstitial can rest in several forms. The lowest turned up only along one of the paths, and is at (0.73, 0.50, 0.07), with 4 Co at 1.85 to 1.93 Å and 1 Se at 1.93 Å (1 atom of Se has moved 1.2 Å). Form A, which is 0.30 eV higher, is at (0.13, 0.00, 0.17), with 2 Co at 1.82 Å and 1 Se at 1.83 Å. Form B, which is 0.34 eV higher, is at (0.01, 0.50, 0.18), with 1 Se at 1.82 Å and 2 Co at 1.83 Å. Form C, which is 0.36 eV higher, is at (0.81, 0.32, 0.16), with 2 Co at 1.82 Å and 1 Se at 1.83 Å. Form D, which is 0.68 eV higher, is at (0.30, 0.50, 0.12), with 4 Co at 1.94 Å and 5 Se at 2.50 to 2.85 Å. Energies are counted from the interstitial's lowest form. The interstitial's lowest hops are one from form A to form C, of 1.35 Å along ⟨110⟩, with its saddle at 0.47 eV; one from form C to form C, of 1.89 Å along b, at 0.49 eV; one from form B to form C, of 1.41 Å, at 0.51 eV; one from form A to form D, of 2.62 Å in the ac plane, at 0.73 eV in the smaller cell; one from form C to form D, of 2.56 Å, at 0.74 eV. A saddle that is given only for the smaller cell couldn't be followed into the larger. Of 40 candidate hops, 18 were followed to a saddle, and 6 of those proved to be several hops in a row. The search dropped 19 of the 40 beforehand, for lying over about 5 eV halfway or for sliding to another resting place. As the potential relaxes them, without DFT, the hops that it followed to a saddle cross the crystal in the ab plane at 1.03 eV, which is at best an upper limit. That figure doesn't count as a value. Halfway along, and roughly relaxed by the potential in the smaller cell, 2 hops whose saddles weren't reached lie at 0.83 eV and 0.88 eV. The search broke down there, so that is no result. Their bands had their highest images at 2.80 eV and 2.48 eV when given up, which is no result either. Every barrier, place, length and energy here, but the perfect crystal's, comes from structures that the learned potential relaxed and DFT didn't. Fixed settings of the search for hops, unless a run says otherwise: BFGS relaxes the defect's forms to 0.015 eV/Å or for 150 steps, whichever comes first. Each hop is first relaxed halfway along, in up to 5 of the roomiest ways past the atoms in between. Only hops that may bear on a barrier, and a few more, get a band, by one of those ways. Another way gets one only if its middle lies below that band's top, so a lower way can be missed. A band starts with 5 to 9 images between its ends, and has springs of 1 eV/Å² and the improved tangent. FIRE moves it to 0.3 eV/Å or for 25 steps, and then, with its top image climbing and looser limits for the others, to 0.04 eV/Å or for 80 steps. A band that passes a resting place is split there. A top image that hasn't settled is then moved on its own, by BFGS. A hop is given up if its ends relax to other places, if over 0.12 eV/Å is left on its top image, or if an atom jumps over 2.2 Å between images. In a larger cell BFGS relaxes each form and saddle to 0.01 eV/Å or for 110 steps, with a saddle kept from moving along its unstable mode, or along its band if none is found. It counts as lost there if its fastest atom's distance to one of its 4 nearest neighbours changes by over 0.3 Å. Any band still running 120 minutes into the search is stopped, and so is any relaxation at 180 minutes. Fixed settings of the denser bands in PET-OMat: up to 12 hops that still have no saddle, and may decide the easiest path or the barrier that was asked for, get such bands from two starts, and keep the lower. Those have 7 to 35 images between their ends, whatever number the run has set, and springs of 5 eV/Å². FIRE moves them whole for up to 250 steps, and only then do their top images climb, by BFGS. They are given up 220 minutes into the search, and in this potential the search's other two limits on time are 180 minutes longer than usual. Within one search, any second potential only recalculates the energies, with no atom moved, and its figures aren't given here.", "The remaining notes are on the crystal's structure and ground state.", "A non-collinear magnetic order, of which none was calculated, is likely to be lower.", "In its magnetic order, a distortion shifts atoms by up to 0.01 Å, which is averaged out in the structure that is given."]}, "run_times": {"this_calculation": ["The learned potential PET-OMat, relaxations and nudged elastic bands for an interstitial's hops, then single points of the smaller cell in MACE-MPA-0 (49 atoms, at least 18 paths, minima and saddles relaxed again with 289 atoms): 4.1 h on 16 vCPUs (Intel Xeon)."]}}